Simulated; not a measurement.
{"formula": "TaV2Co5", "space_group": "I4/mmm", "property": "magnetic ordering temperature, exchange couplings and magnons", "method": {"name": "r²SCAN linear response, with a classical Monte Carlo", "program": "The DFT code and UppASD 6.0.2"}, "notes": ["These values belong to the calculated collinear order, which may well not be the real one, and another order would have others.", "The spins are turned slightly, with all the electrons free to relax, and the energy is mapped on E = −Σ J e·e over pairs of unit vectors, so a positive J favours parallel spins.", "The Curie–Weiss temperature is much rougher than an ordering temperature, and can have the wrong sign where couplings compete.", "A coupling's neighbours are the number of such pairs that an atom of its first site has, on average.", "An element's sites are numbered as they come in the structure.", "The values leave out spin–orbit coupling.", "The remaining notes are on the crystal's structure and ground state.", "r²SCAN puts the magnetic metals Cr, Fe and Co too low in energy beside many of their compounds, so one that has been made can seem unstable, most of all where that element is among its competing phases.", "r²SCAN can give a metal moments that are too large, or that the real one lacks, and can choose the wrong order."], "caution": "Some of these results are doubtful; see the notes after them.", "values": {"curie_temperature_K": 409, "mean_field_temperature_K": 549, "curie_weiss_temperature_K": 539, "model_keeps_the_order": true, "magnon_bandwidth_meV": 366, "spin_wave_stiffness_meV_Å2": 290, "exchange_stiffness_pJ_per_m": 9.6, "mean_spins_with_what_they_induce_μB": {"V": 0.59, "Co1": 1.93, "Co2": 1.25}, "chief_couplings": [{"pair": "V–Co2", "distance_Å": 2.44, "neighbours": 4, "J_meV": 3.0}, {"pair": "V–Co2", "distance_Å": 2.55, "neighbours": 4, "J_meV": 12.3}, {"pair": "Co1–Co2", "distance_Å": 2.55, "neighbours": 8, "J_meV": 19.7}, {"pair": "Co2–Co2", "distance_Å": 2.85, "neighbours": 1, "J_meV": 2.2}, {"pair": "Co2–Co2", "distance_Å": 2.89, "neighbours": 4, "J_meV": 8.9}, {"pair": "Co2–Co2", "distance_Å": 3.04, "neighbours": 1, "J_meV": 37.4}, {"pair": "Co2–Co2", "distance_Å": 4.09, "neighbours": 2, "J_meV": -4.5}, {"pair": "Co2–Co2", "distance_Å": 4.09, "neighbours": 2, "J_meV": -2.7}, {"pair": "Co2–Co2", "distance_Å": 4.2, "neighbours": 4, "J_meV": -3.4}, {"pair": "V–Co1", "distance_Å": 2.86, "neighbours": 1, "J_meV": 8.1}, {"pair": "Co1–Co1", "distance_Å": 4.09, "neighbours": 4, "J_meV": -5.5}]}, "structure": {"cell": {"a": 4.088, "c": 11.79}, "sites": [["Ta", "2a", 0, 0, 0], ["V", "4e", 0, 0, 0.2577], ["Co", "2b", 0, 0, 0.5], ["Co", "8g", 0, 0.5, 0.129]], "relaxed_in": "r²SCAN", "starting_structure": "a calculated one from the Alexandria database"}, "ground_state": {"method": "r²SCAN", "program": "dft", "energy_above_hull_meV_per_atom": 54, "magnetic_order": "ferromagnetic"}, "notes_on_the_results": {"notes": ["In this calculation it is a metal. The moment on Ta (0.24 μB) counts as induced, and not as a spin. Induced moments are by Hirshfeld's partitioning.", "All of one atom's couplings add up to: V +65.8, Co1 +210, Co2 +142 meV. The model fades them out between 12 and 24 Å, and each sum is of the faded ones, though the chief couplings are given whole.", "In the model this order is stable against every small turn, so no spiral, canting or other order lies lower.", "Pairs with the small moments of V carry 31% of the couplings. Such moments change their size as they turn, which the model leaves out, so the temperatures are rough. Couplings that oppose this order cancel 30% of those that favour it. The Monte Carlo's figure is sensitive to errors in that share.", "The magnons are from linear spin-wave theory without anisotropy. Their stiffness is the geometric mean of three principal values that run from 240 to 420 meV Å². The higher magnons would be broadened by the electrons' spin flips.", "The response is on a k-mesh of 864 points, with a smearing of 0.1 eV.", "A metal's distant couplings converge slowly. In our test on 142 metals of up to 16 atoms, by the force theorem, a k-mesh 1.5 times as fine, with the couplings faded out by 36 Å, changed the mean-field temperature by a median 1%. It changed those stiffnesses and magnon speeds that we would give as values by a median 3%, and one in ten by over 14%, and it reversed the order's stability against small turns in 9 of the metals.", "The remaining notes are on the crystal's structure and ground state.", "The crystal's relaxation moved far from the starting structure."]}, "run_times": {"this_property": ["r²SCAN single point (8 atoms, 147 k-points, spin-polarised, light settings): 9 s on 4 vCPUs (AMD EPYC).", "r²SCAN single point with exchange couplings (8 atoms, 864 k-points, spin-polarised): 22 min on 8 vCPUs (Intel Xeon).", "UppASD, classical Heisenberg Monte Carlo temperature scan with the model's ground state and spin waves (7 spins and 14,392 couplings per cell, supercells of some thousands of spins): 13 min on 4 vCPUs (AMD EPYC).", "Together these used 3.8 vCPU-hours."]}}